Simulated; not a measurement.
{"material": "amorphous HfAl₂O₅", "defect": "Ca in place of Al", "method": "These results are calculated by density functional theory, in the hybrid HSE06 unless a key names another functional. The film is modelled by 6 periodic cells, with no surface, which were chosen from 8 for a low energy and a wide gap. First the learned potential PET-MAD-S 1.6 quenched them from the melt at about 70 K/ps, with springs to keep hot anions from pairing. r²SCAN then aged each by keeping whichever of over 100 local disturbances lowered it, and r²SCAN+rVV10 relaxed it to zero stress. Plain r²SCAN then relaxed its atoms once more. Each site is a random Al atom of a cell. The film only relaxes about the defect, and isn't melted or annealed with it, so an impurity that was there during growth may be bonded otherwise. Our plane-wave PAW DFT code relaxed each charge at fixed volume and spin, first in r²SCAN (500 eV) from distorted starts and from the neighbouring charges' structures, and then in HSE06 (450 eV) from the best of those, at the k-point (¼, ¼, ¼), with Γ too for the band edges. Spin–orbit coupling and zero-point motion are left out. Charged cells have Kumagai and Oba's correction, and vertical levels that of Gake et al., both in our own code, with the film's dielectric constants from perturbation theory in r²SCAN, at Γ in one to three of its cells.", "known_error": "In our tests, mostly on vacancies, H and main-group guests in oxides and nitrides, a site's thermodynamic level in HSE06 moved by 0.05 eV in VASP at the same structures (root mean square), by 0.2 in a cell four times as large, and by 0.2 with 60% more starts, which moved a mean of six sites by 0.1. Most hardly moved, and a few by 1 eV or more. Those starts moved HSE06's vertical levels by 0.4 eV, and formation energies in both HSE06 and r²SCAN by 0.2, apart from two sites in Si₃N₄. Where we compared them, HSE06's gaps of such cells lay from about 1.5 eV under measured ones (SiO₂ and AlN) to about 1 over (Nb₂O₅), so whether a level near an edge is in a real film's gap isn't settled.", "check_against_measurements": "In HSE06, eleven vertical levels in amorphous oxides were 0.9 eV from measured absorption, photoemission and detrapping energies (root mean square), which misses our bar of 0.6, though an absorption also has the attraction that these leave out. The error in a change was 1.2 eV, against 2.1 for predicting none. HSE06's thermodynamic levels in two silicate glasses failed against redox potentials in melts: under 80% of pairs were in order, and changes were worse than predicting none. A melt compensates each charge and these cells don't, and the errors follow the defect's charge, by about 1 eV for each unit.", "definitions": "A level is the Fermi level at which two relaxed charges are equal in energy, whatever barrier lies between them. A vertical level keeps the atoms of its first charge, and has no attraction between electron and hole. Each method's edges are its own highest filled and lowest empty levels of the same cell with nothing added. They can be tail states, and they and the film's own traps can lie on the miscoordinated atoms that a fast quench leaves. U is the level at which a charge gains an electron less that at which it loses one. It is given only at sites where every carrier is on or beside the defect, and the spin on the Ca changes in both steps with no bond between anions made or broken, so its mean needn't be the difference of the mean levels. A carrier counts as spread if under about half of it lies in a sphere of 15 atoms' volume. So small a cell can't hold a shallow, hydrogen-like state. A state with no unpaired electron is spin-restricted. Each method has its own state of each charge, which is the lowest that it found, except that one with a spread carrier has to be 0.7 eV lower to count, and one with a carrier trapped elsewhere 0.5 eV. Charges that weren't tried can be lower, as the film itself can trap further carriers. A bond is any contact within 0.45 Å of the covalent radii's sum that no third atom bridges at over 80°. Formation energies have the Fermi level at the method's own valence edge, and exchange atoms with fcc Ca and fcc Al. They leave out what the glass itself gained, where undoing the defect shows a gain. If the Ca held all the change, its formal valence would be the charge plus 3.", "charges_tried": ["0", "−1"], "sites": 6, "levels": [{"charges": "0/−1", "above_valence_edge_in_hse06_ev": {"mean": 1.07, "standard_deviation": 0.12, "sites": 6}, "below_conduction_edge_in_hse06_ev": {"mean": 4.66, "standard_deviation": 0.25, "sites": 6}, "above_valence_edge_by_site_in_hse06_ev": [1.12, 0.91, 1.05, 1.27, 1.07, 0.99], "above_valence_edge_where_all_carriers_are_on_or_beside_the_defect_in_hse06_ev": {"mean": 1.07, "standard_deviation": 0.14, "sites": 5}, "above_valence_edge_in_r2scan_ev": {"mean": 0.36, "standard_deviation": 0.09, "sites": 6}, "notes_on_hse06": ["At 5 of the 6 sites the spin changes on the atoms beside the Ca, and hardly on the Ca itself.", "At 1 of the 6 sites a carrier lies mainly on the film's atoms beyond the defect's first neighbours at charge 0, in a trap that the film has anyway or that the defect made."]}], "vertical_levels": [{"from_charge": "0", "to_charge": "−1", "above_valence_edge_in_hse06_ev": {"mean": 2.76, "standard_deviation": 0.32, "sites": 5}, "below_conduction_edge_in_hse06_ev": {"mean": 2.97, "standard_deviation": 0.36, "sites": 5}, "above_valence_edge_by_site_in_hse06_ev": [3.13, 2.4, 2.68, 3.04, null, 2.53], "notes_on_hse06": ["At 1 of the 6 sites there is no value, as a carrier lay away from the defect, the orbital nearest the gap wasn't the defect's, the changed state wasn't found on it, or a calculation failed. The mean leaves such sites out."]}], "states_in_hse06": [{"charge": "0", "sites_by_where_its_carriers_lie": {"on or beside the defect": 5, "some trapped elsewhere in the film": 1}, "sites_where_it_is_the_lowest_of_the_charges_tried_somewhere_in_the_gap": 6, "sites_by_unpaired_electrons": {"1": 6}, "sites_by_element_with_most_spin": {"O": 6}, "the_guests_spin_and_bonds_are_of": "the 5 of these sites with no carrier elsewhere", "spin_on_the_added_Ca_where_the_state_has_unpaired_electrons": {"mean": 0.0, "standard_deviation": 0.0, "sites": 5}, "bonds_of_the_added_Ca": {"O": {"mean_number": 5.8, "mean_length_angstrom": 2.3}}, "formation_energy_in_r2scan_ev": {"mean": 3.21, "standard_deviation": 0.68, "sites": 6}}, {"charge": "−1", "sites_where_it_is_the_lowest_of_the_charges_tried_somewhere_in_the_gap": 6, "sites_by_unpaired_electrons": {"0": 6}, "bonds_of_the_added_Ca": {"O": {"mean_number": 5.5, "mean_length_angstrom": 2.29}}, "formation_energy_in_r2scan_ev": {"mean": 3.58, "standard_deviation": 0.71, "sites": 6}}], "film": {"cells": 6, "atoms_in_a_cell": {"Al": 28, "Hf": 14, "O": 70}, "atoms_of_all_its_cells_by_number_of_bonds_in_r2scan": {"Al": {"4": 67, "5": 84, "6": 17}, "Hf": {"5": 4, "6": 35, "7": 39, "8": 6}, "O": {"2": 12, "3": 315, "4": 93}}, "density_in_r2scan_rvv10_g_per_cm3": 5.79, "static_dielectric_constant_in_r2scan": 13.41, "electronic_dielectric_constant_in_r2scan": 3.41, "gap_in_hse06_ev": 5.73, "gap_in_r2scan_ev": 4.59, "cells_found_to_trap_one_hole_stably_with_nothing_added_in_hse06": "6 of 6", "level_of_that_hole_above_valence_edge_in_hse06_ev": {"mean": 0.83, "standard_deviation": 0.22, "sites": 6}, "cells_found_to_trap_one_electron_stably_with_nothing_added_in_hse06": "6 of 6", "level_of_that_electron_above_valence_edge_in_hse06_ev": {"mean": 5.22, "standard_deviation": 0.3, "sites": 6}}, "run_times": ["a batch of r²SCAN relaxations in our DFT code, 53 runs (112 atoms): 14 to 768 s each on 16 vCPUs (AMD EPYC).", "a batch of r²SCAN single points in our DFT code, 6 runs (112 atoms): 10 to 14 s each on 16 vCPUs (AMD EPYC).", "a batch of HSE06 relaxations in our DFT code, 24 runs (112 atoms): 99 to 2,671 s each on 16 vCPUs (AMD EPYC).", "a batch of HSE06 single points in our DFT code, 11 runs (112 atoms): 27 to 509 s each on 16 vCPUs (AMD EPYC)."]}